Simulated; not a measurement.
{"formula": "AgPtAuO4", "space_group": "Imma", "property": "Bader charges", "method": {"name": "r²SCAN, with Bader's analysis of the density", "program": "our DFT code", "known_error": "In our tests on over 100 crystals, our DFT code's and VASP's mean charges of an element differed by 0.01 e in the median, and by about 0.3 e at most, in perchlorates, where our DFT code's match a calculation with all the electrons."}, "notes": ["Sites are numbered by element in the order of the structure's list, and are given only where an element's atoms differ by 0.05 e or more.", "A Bader charge is not an oxidation state: in a salt it's usually smaller, and in an alloy it also counts how the atoms share the space.", "Our own script averages the atoms' charges, and gives any maximum of the density on a bond between two like atoms of a non-metal or metalloid to those atoms.", "Electrons between the atoms, as in an electride, count as an atom's unless the density has a maximum there.", "The values leave out spin–orbit coupling.", "The remaining notes are on the crystal's structure and ground state.", "r²SCAN puts Cu's and Ag's filled d levels too high, so such a compound's gap is typically 0.8 to 1.5 eV too narrow, and can close."], "structure": {"cell": {"a": 5.964, "b": 6.206, "c": 10.301}, "sites": [["Ag", "4e", 0, 0.25, 0.6565], ["Pt", "4a", 0, 0, 0], ["Au", "4c", 0.25, 0.25, 0.25], ["O", "8h", 0, 0.0398, 0.1932], ["O", "8i", 0.2155, 0.25, 0.9841]], "relaxed_in": "r²SCAN", "starting_structure": "a calculated one from the Alexandria database"}, "values": {"mean_charges_e": {"Ag": 0.74, "Pt": 1.64, "Au": 1.12, "O": -0.87}, "charges_of_unlike_sites_e": {"O1": -0.83, "O2": -0.92}, "mean_basin_volumes_Å3": {"Ag": 20.4, "Pt": 12.6, "Au": 17.5, "O": 11.2}}, "ground_state": {"method": "r²SCAN", "program": "our DFT code", "energy_above_hull_meV_per_atom": 97, "magnetic_order": "none"}, "run_times": {"this_property": ["Our DFT code, r²SCAN single point with Bader charges (14 atoms, 576 k-points): 11 s on 16 vCPUs (AMD EPYC)."]}}